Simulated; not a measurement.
{"series": "Ions by the loss of Cl from MCl(NHtBu), in the gas", "what_changes": "the central atom, M", "about": "These values are gathered from the members' own records, and the series may have further members that aren't given here. A pair of members is compared in the methods that have both. The methods disagree on it if two put it in opposite orders, each by more than any stated margin, and it's otherwise too close to tell if one is within that margin. Signs are counted likewise. A percentage is null where the mean size is within the margin. Agreement between methods doesn't show that they're right.", "quantities": [{"quantity": "the threshold at 0 K of dissociative attachment, with the electron on what is lost, in eV", "methods_and_checks": ["A threshold is the least energy that an electron has to bring for the parts at rest, with no barrier or resonance calculated, and a negative one means that the step gives out energy. Single points in PySCF, in a triple-zeta basis with diffuse functions (quadruple zeta for CCSD(T)), on ωB97X-D3(BJ) structures, with a shared spin–orbit shift and, unless the value is vertical, zero-point energy. A member may never have been made. Each ion has the lowest form that any start reached. Other isomers weren't searched for, and may lie lower. Thresholds of attachment aren't checked against measurements."], "members": [{"member": "e⁻ + MgCl(NHtBu) → Mg(NHtBu) + Cl⁻", "ωB97M-V": 1.39, "PBE0-D3(BJ)": 1.23, "r²SCAN-D4": 1.25, "B2GP-PLYP-D3(BJ)": 1.3, "CCSD(T)": 1.37}, {"member": "e⁻ + AlCl(NHtBu) → Al(NHtBu) + Cl⁻", "ωB97M-V": -0.38, "PBE0-D3(BJ)": -0.07, "r²SCAN-D4": 0.1, "B2GP-PLYP-D3(BJ)": -0.16, "CCSD(T)": -0.22}, {"member": "e⁻ + SeCl(NHtBu) → Se(NHtBu) + Cl⁻", "ωB97M-V": -1.04, "PBE0-D3(BJ)": -0.93, "r²SCAN-D4": -0.99, "B2GP-PLYP-D3(BJ)": -1.03, "CCSD(T)": -0.99}, {"member": "e⁻ + TeCl(NHtBu) → Te(NHtBu) + Cl⁻", "ωB97M-V": -0.83, "PBE0-D3(BJ)": -0.74, "r²SCAN-D4": -0.8, "B2GP-PLYP-D3(BJ)": -0.81, "CCSD(T)": -0.77}], "agreement": {"margin": 0.05, "all methods": {"on_each_member's_sign": {"agree": 3, "disagree": 1}, "on_each_pair's_order": {"agree": 6, "disagree": 0}}, "PBE0-D3(BJ) against ωB97M-V": {"on_each_member's_sign": {"agree": 4, "disagree": 0}, "on_each_pair's_order": {"agree": 6, "disagree": 0}, "mean_difference": 0.0875, "mean_absolute_difference_as_percent_of_the_mean_size": 18.4, "mean_absolute_difference_in_changes_between_members_as_percent_of_their_mean_size": 18.5}, "r²SCAN-D4 against ωB97M-V": {"on_each_member's_sign": {"agree": 3, "disagree": 1}, "on_each_pair's_order": {"agree": 6, "disagree": 0}, "mean_difference": 0.105, "mean_absolute_difference_as_percent_of_the_mean_size": 19.2, "mean_absolute_difference_in_changes_between_members_as_percent_of_their_mean_size": 24.3}, "B2GP-PLYP-D3(BJ) against ωB97M-V": {"on_each_member's_sign": {"agree": 4, "disagree": 0}, "on_each_pair's_order": {"agree": 6, "disagree": 0}, "mean_difference": 0.04, "mean_absolute_difference_as_percent_of_the_mean_size": 9.3, "mean_absolute_difference_in_changes_between_members_as_percent_of_their_mean_size": 12.1}, "CCSD(T) against ωB97M-V": {"on_each_member's_sign": {"agree": 4, "disagree": 0}, "on_each_pair's_order": {"agree": 6, "disagree": 0}, "mean_difference": 0.0625, "mean_absolute_difference_as_percent_of_the_mean_size": 8.0, "mean_absolute_difference_in_changes_between_members_as_percent_of_their_mean_size": 7.1}}}, {"quantity": "the threshold at 0 K of dissociative ionisation, in eV", "methods_and_checks": ["A threshold is the least energy that an electron has to bring for the parts at rest, with no barrier or resonance calculated, and a negative one means that the step gives out energy. Single points in PySCF, in a triple-zeta basis with diffuse functions (quadruple zeta for CCSD(T)), on ωB97X-D3(BJ) structures, with a shared spin–orbit shift and, unless the value is vertical, zero-point energy. A member may never have been made. Each ion has the lowest form that any start reached. Other isomers weren't searched for, and may lie lower. The check that follows covers only the members that are marked as within it. On 16 measured thresholds of dissociative ionisation (of halomethanes, three hydrides and three carbonyls), ωB97M-V is off by a mean of 0.25 eV (2.1%), which passes the limit of 3% that was set beforehand, as do its trends."], "members": [{"member": "e⁻ + MgCl(NHtBu) → Mg(NHtBu)⁺ (rearranged) + Cl + 2 e⁻", "note": "Mg(NHtBu)⁺ has 1 new Mg–C contact at a bonding distance (2.32 Å). So this value isn't comparable with an intact ion's.", "ωB97M-V": 11.48, "PBE0-D3(BJ)": 11.43, "r²SCAN-D4": 11.47, "B2GP-PLYP-D3(BJ)": 11.44, "CCSD(T)": 11.47}, {"member": "e⁻ + AlCl(NHtBu) → Al(NHtBu)⁺ + Cl + 2 e⁻", "ωB97M-V": 11.07, "PBE0-D3(BJ)": 11.1, "r²SCAN-D4": 11.18, "B2GP-PLYP-D3(BJ)": 11.11, "CCSD(T)": 11.19}, {"member": "e⁻ + SeCl(NHtBu) → Se(NHtBu)⁺ + Cl + 2 e⁻", "ωB97M-V": 10.32, "PBE0-D3(BJ)": 10.37, "r²SCAN-D4": 10.33, "B2GP-PLYP-D3(BJ)": 10.14, "CCSD(T)": 10.17}, {"member": "e⁻ + TeCl(NHtBu) → Te(NHtBu)⁺ + Cl + 2 e⁻", "note": "The triplet of Te(NHtBu)⁺ lies too close to its singlet to be sure of its spin. In ωB97M-V, Te(NHtBu)⁺ is a mixture of spins (⟨S²⟩ is 0.35, against 0.00 for a pure singlet), and no energy is corrected for that.", "ωB97M-V": 10.28, "PBE0-D3(BJ)": 10.24, "r²SCAN-D4": 10.18, "B2GP-PLYP-D3(BJ)": 10.13, "CCSD(T)": 10.16}], "agreement": {"margin": 0.05, "all methods": {"on_each_member's_sign": {"agree": 4, "disagree": 0}, "on_each_pair's_order": {"agree": 5, "disagree": 0, "too_close_to_tell": 1}}, "PBE0-D3(BJ) against ωB97M-V": {"on_each_member's_sign": {"agree": 4, "disagree": 0}, "on_each_pair's_order": {"agree": 5, "disagree": 0, "too_close_to_tell": 1}, "mean_difference": -0.0025, "mean_absolute_difference_as_percent_of_the_mean_size": 0.4, "mean_absolute_difference_in_changes_between_members_as_percent_of_their_mean_size": 8.5}, "r²SCAN-D4 against ωB97M-V": {"on_each_member's_sign": {"agree": 4, "disagree": 0}, "on_each_pair's_order": {"agree": 5, "disagree": 0, "too_close_to_tell": 1}, "mean_difference": 0.0025, "mean_absolute_difference_as_percent_of_the_mean_size": 0.5, "mean_absolute_difference_in_changes_between_members_as_percent_of_their_mean_size": 14.9}, "B2GP-PLYP-D3(BJ) against ωB97M-V": {"on_each_member's_sign": {"agree": 4, "disagree": 0}, "on_each_pair's_order": {"agree": 5, "disagree": 0, "too_close_to_tell": 1}, "mean_difference": -0.0825, "mean_absolute_difference_as_percent_of_the_mean_size": 1.0, "mean_absolute_difference_in_changes_between_members_as_percent_of_their_mean_size": 17.7}, "CCSD(T) against ωB97M-V": {"on_each_member's_sign": {"agree": 4, "disagree": 0}, "on_each_pair's_order": {"agree": 5, "disagree": 0, "too_close_to_tell": 1}, "mean_difference": -0.04, "mean_absolute_difference_as_percent_of_the_mean_size": 0.9, "mean_absolute_difference_in_changes_between_members_as_percent_of_their_mean_size": 21.1}}}, {"quantity": "the threshold at 0 K of dissociative attachment, with the electron on what remains, in eV", "methods_and_checks": ["A threshold is the least energy that an electron has to bring for the parts at rest, with no barrier or resonance calculated, and a negative one means that the step gives out energy. Single points in PySCF, in a triple-zeta basis with diffuse functions (quadruple zeta for CCSD(T)), on ωB97X-D3(BJ) structures, with a shared spin–orbit shift and, unless the value is vertical, zero-point energy. A member may never have been made. Each ion has the lowest form that any start reached. Other isomers weren't searched for, and may lie lower. Thresholds of attachment aren't checked against measurements."], "members": [{"member": "e⁻ + MgCl(NHtBu) → Mg(NHtBu)⁻ + Cl", "ωB97M-V": 3.83, "PBE0-D3(BJ)": 3.71, "r²SCAN-D4": 3.85, "B2GP-PLYP-D3(BJ)": 3.81, "CCSD(T)": 3.74}, {"member": "e⁻ + SeCl(NHtBu) → Se(NHtBu)⁻ + Cl", "ωB97M-V": 1.18, "PBE0-D3(BJ)": 1.3, "r²SCAN-D4": 1.29, "B2GP-PLYP-D3(BJ)": 1.16, "CCSD(T)": 1.07}, {"member": "e⁻ + TeCl(NHtBu) → Te(NHtBu)⁻ + Cl", "ωB97M-V": 1.19, "PBE0-D3(BJ)": 1.28, "r²SCAN-D4": 1.27, "B2GP-PLYP-D3(BJ)": 1.19, "CCSD(T)": 1.11}], "agreement": {"margin": 0.05, "all methods": {"on_each_member's_sign": {"agree": 3, "disagree": 0}, "on_each_pair's_order": {"agree": 2, "disagree": 0, "too_close_to_tell": 1}}, "PBE0-D3(BJ) against ωB97M-V": {"on_each_member's_sign": {"agree": 3, "disagree": 0}, "on_each_pair's_order": {"agree": 2, "disagree": 0, "too_close_to_tell": 1}, "mean_difference": 0.03, "mean_absolute_difference_as_percent_of_the_mean_size": 5.3, "mean_absolute_difference_in_changes_between_members_as_percent_of_their_mean_size": 9.1}, "r²SCAN-D4 against ωB97M-V": {"on_each_member's_sign": {"agree": 3, "disagree": 0}, "on_each_pair's_order": {"agree": 2, "disagree": 0, "too_close_to_tell": 1}, "mean_difference": 0.07, "mean_absolute_difference_as_percent_of_the_mean_size": 3.4, "mean_absolute_difference_in_changes_between_members_as_percent_of_their_mean_size": 3.4}, "B2GP-PLYP-D3(BJ) against ωB97M-V": {"on_each_member's_sign": {"agree": 3, "disagree": 0}, "on_each_pair's_order": {"agree": 2, "disagree": 0, "too_close_to_tell": 1}, "mean_difference": -0.0133, "mean_absolute_difference_as_percent_of_the_mean_size": 0.6, "mean_absolute_difference_in_changes_between_members_as_percent_of_their_mean_size": 0.8}, "CCSD(T) against ωB97M-V": {"on_each_member's_sign": {"agree": 3, "disagree": 0}, "on_each_pair's_order": {"agree": 2, "disagree": 0, "too_close_to_tell": 1}, "mean_difference": -0.0933, "mean_absolute_difference_as_percent_of_the_mean_size": 4.5, "mean_absolute_difference_in_changes_between_members_as_percent_of_their_mean_size": 1.1}}}]}